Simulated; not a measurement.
{"formula": "PdPt5P", "space_group": "P4/mmm", "property": "orbital make-up of the electronic states", "method": {"name": "r²SCAN, with Löwdin's projections of the states", "program": "our DFT code", "known_error": "In our tests on 61 crystals, our DFT code and VASP agreed within 0.05 eV on a centre and 1 point on a share nine times in ten, but another choice of orbitals often changes a share by 10 to 60% of itself, and typically moves a centre by 0.1 eV, or by 0.3 for an early metal's d and 0.7 for a metal's p."}, "notes": ["Our DFT code projects the states on free atoms' orbitals, made orthogonal by Löwdin's method, and our own script averages over energy, so counts and shares are approximate.", "A shell's centre is the mean energy of the middle 80% of its filled states, over all its element's atoms, and its marks are the means around their 10% and 90% points. Its count includes its share of the bonds, so a formally empty shell has one too.", "Energies are from the Fermi level, and states are counted down to −12 eV, or −17 for P 3p. A shell may have gaps between its marks, so its centre is a mean and needn't be a level. Weight in a distant band can pull a mark far out, and the centre too.", "Densities of states are of both spins, and are converged to about 5%, except beside narrow peaks and in dips. Those at the Fermi level are averaged over about 0.1 eV, so beside a steep edge they take in its tail.", "The rest of the states lies in shells that aren't named, such as most elements' outer s, or in no orbital, as between the atoms. Most metals' empty p shells aren't projected on, so their neighbours' counts and shares take in part of that weight.", "These states are calculated without spin–orbit coupling, which would split Pt 5d."], "values": {"filled_shells": {"Pd 4d": {"electrons_per_atom": 9.3, "centre_eV": -2.8, "lower_mark_eV": -5.3, "upper_mark_eV": -0.8}, "Pt 5d": {"electrons_per_atom": 8.9, "centre_eV": -3.44, "lower_mark_eV": -6.1, "upper_mark_eV": -0.8}, "P 3p": {"electrons_per_atom": 3.3, "centre_eV": -6.81, "lower_mark_eV": -8.4, "upper_mark_eV": -2.6}}, "states_at_the_fermi_level_per_eV_per_atom": 0.74, "mean_states_per_eV_per_atom_in_ranges_from_the_fermi_level": {"−1.5 to 0 eV": 1.08, "−0.3 to 0 eV": 0.94, "0 to 0.3 eV": 0.6, "0 to 1.5 eV": 0.42}, "shares_at_the_fermi_level_percent": {"Pt 5d": 72, "Pd 4d": 12, "P 3p": 4, "the rest": 13}, "states_at_the_fermi_level_per_eV_per_atom_of_its_element": {"Pd 4d": 0.6, "Pt 5d": 0.74, "P 3p": 0.22}}, "structure": {"cell": {"a": 3.898, "c": 7.026}, "sites": [["Pd", "1a", 0, 0, 0], ["Pt", "1c", 0.5, 0.5, 0], ["Pt", "4i", 0, 0.5, 0.2968], ["P", "1b", 0, 0, 0.5]], "relaxed_in": "r²SCAN", "starting_structure": "a calculated one from the Alexandria database"}, "ground_state": {"method": "r²SCAN", "program": "our DFT code", "energy_above_hull_meV_per_atom": 23, "magnetic_order": "none"}, "notes_on_the_results": {"notes": ["Within 1.5 eV of the Fermi level the density of states, per eV and atom and averaged over about 0.1 eV, is highest (1.47) at −0.45 eV. Within 1.5 eV of the Fermi level it is lowest (0.29) at +0.90 eV."]}, "run_times": {"this_property": ["Our DFT code, r²SCAN single point with density of states (7 atoms, 405 k-points, 2,890-point k-mesh for the density of states): 23 s on 4 vCPUs (AMD EPYC)."]}}